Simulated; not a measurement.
{"material": "amorphous Y₀.₇Ta₀.₃O₁.₅₄N₀.₁₇ on GaN", "family": "amorphous insulators on GaN and silicon carbide", "design": {"channel": "GaN", "host": "Y", "guest": "Ta", "share": 0.3, "nitrogen": 0.1}, "what": "one periodic stack of amorphous Y₀.₇Ta₀.₃O₁.₅₄N₀.₁₇ and GaN(0001), with two interfaces", "formula": "Ga120Ta12Y28H18N128O69", "method": "Quenched from the melt with the learned potential PET-MAD, and partly relaxed in r²SCAN with the channel's inner planes held. The barriers use this stack's line-up, HSE06 edges for the channel, and dielectric-dependent PBE0 edges for the vibrating glass. The channel is two mirrored halves, whose backs are capped with hydrogen and face each other across a gap.", "check_against_measurements": {"summary": "Barriers for holes were compared with 18 photoemission values from three groups, mostly of simple oxides on GaN. A change of insulator within one group's values was 0.63 eV off, against 1.03 eV for predicting no change, but among the metal oxides alone it was hardly better than predicting no change. Barriers for electrons failed the same check (1.6 eV off, no better than no change), and oxynitrides, the interface's own dipole and the other properties are unchecked.", "properties": {"barrier for holes": {"bar": "missed, with an error in a change of 0.63 eV, where 0.5 was allowed and predicting no change gives 1.03", "least_change_taken_as_resolved": "0.65 eV"}}, "failed": {"barrier for electrons": "an error in a change of 1.63 eV, against a bar of 0.50 and 1.60 for predicting no change"}}, "known_limit": "Against 12 measured cases on GaN and SiC, ten of this method's conduction edges were within about 0.8 eV, as often high as low. MgO's was about 3 eV too low, and that of an oxide of Al and Ti 1.5 eV too high. So a change in the barrier for electrons between insulators was no better than predicting none.", "caveats": ["By our own rule, a cell is partly crystallised if its cations' strongest Bragg peak is over half a perfect crystal's. Glassy ones have 0.15 to 0.4 of it, and some lie between.", "The hybrid's gaps of these glasses can miss those of real films by about 2 eV either way. Silica's is 9.9 eV against a measured 8.9 (Afanas'ev and Stesmans, 2000), and MgO's barriers on GaN are 2.3 eV for holes and 0.1 for electrons, against a measured 1.2 and 2.8 (Supardan and colleagues, 2019)."], "quench_ps": 13.8, "partly_crystallised": false, "strongest_bragg_peak_of_the_cations": 0.312, "barriers_ev": {"electrons": 1.28, "holes": 0.833}, "r2scan_gap_at_one_k_point_ev": 2.296, "largest_force_left_ev_angstrom": 0.349, "structure_from_learned_potential": {"lattice_angstrom": [[9.567, 5.524, 0.0], [-9.567, 5.524, 0.0], [0.0, 0.0, 45.91]], "sites_fractional": [["Ga", 0.9981, 0.5031, 0.6113], ["Ga", 0.1698, 0.8363, 0.6107], ["Ga", 0.0051, 0.0059, 0.6124], ["Ga", 0.1602, 0.337, 0.6108], ["Ga", 0.3355, 0.6676, 0.6122], ["Ga", 0.331, 0.1739, 0.6101], ["Ga", 0.4994, 0.5019, 0.6137], ["Ga", 0.6679, 0.835, 0.6035], ["Ga", 0.501, 0.0055, 0.613], ["Ga", 0.6621, 0.3332, 0.6136], ["Ga", 0.836, 0.6685, 0.6128], ["Ga", 0.8305, 0.1717, 0.6087], ["N", 0.1696, 0.6672, 0.5977], ["N", 0.3351, 0.0053, 0.5976], ["N", 0.1634, 0.1722, 0.5964], ["N", 0.3339, 0.5015, 0.5984], ["N", 0.4999, 0.8363, 0.5979], ["N", 0.5009, 0.3401, 0.5974], ["N", 0.6676, 0.6671, 0.5978], ["N", 0.8354, 0.0033, 0.5976], ["N", 0.6625, 0.1694, 0.5968], ["N", 0.8301, 0.5003, 0.5982], ["N", 0.0003, 0.8359, 0.5977], ["N", 0.9969, 0.3377, 0.5958], ["Ga", 0.1667, 0.6663, 0.5549], ["Ga", 0.3337, 0.0009, 0.555], ["Ga", 0.1664, 0.1674, 0.5544], ["Ga", 0.3338, 0.4998, 0.5552], ["Ga", 0.4978, 0.834, 0.5541], ["Ga", 0.5007, 0.3344, 0.5551], ["Ga", 0.6668, 0.6641, 0.5542], ["Ga", 0.8361, 0.0022, 0.5538], ["Ga", 0.6652, 0.1675, 0.5547], ["Ga", 0.8325, 0.4992, 0.5553], ["Ga", 0.9999, 0.8335, 0.5551], ["Ga", 0.0003, 0.3347, 0.554], ["N", 0.0, 0.5, 0.5406], ["N", 0.1667, 0.8333, 0.5406], ["N", 0.0, 0.0, 0.5406], ["N", 0.1667, 0.3333, 0.5406], ["N", 0.3333, 0.6667, 0.5406], ["N", 0.3333, 0.1667, 0.5406], ["N", 0.5, 0.5, 0.5406], ["N", 0.6667, 0.8333, 0.5406], ["N", 0.5, 0.0, 0.5406], ["N", 0.6667, 0.3333, 0.5406], ["N", 0.8333, 0.6667, 0.5406], ["N", 0.8333, 0.1667, 0.5406], ["Ga", 0.0, 0.5, 0.498], ["Ga", 0.1667, 0.8333, 0.498], ["Ga", 0.0, 0.0, 0.498], ["Ga", 0.1667, 0.3333, 0.498], ["Ga", 0.3333, 0.6667, 0.498], ["Ga", 0.3333, 0.1667, 0.498], ["Ga", 0.5, 0.5, 0.498], ["Ga", 0.6667, 0.8333, 0.498], ["Ga", 0.5, 0.0, 0.498], ["Ga", 0.6667, 0.3333, 0.498], ["Ga", 0.8333, 0.6667, 0.498], ["Ga", 0.8333, 0.1667, 0.498], ["N", 0.1667, 0.6667, 0.4841], ["N", 0.3333, 1.0, 0.4841], ["N", 0.1667, 0.1667, 0.4841], ["N", 0.3333, 0.5, 0.4841], ["N", 0.5, 0.8333, 0.4841], ["N", 0.5, 0.3333, 0.4841], ["N", 0.6667, 0.6667, 0.4841], ["N", 0.8333, 1.0, 0.4841], ["N", 0.6667, 0.1667, 0.4841], ["N", 0.8333, 0.5, 0.4841], ["N", 0.0, 0.8333, 0.4841], ["N", 1.0, 0.3333, 0.4841], ["Ga", 0.1667, 0.6667, 0.4414], ["Ga", 0.3333, 1.0, 0.4414], ["Ga", 0.1667, 0.1667, 0.4414], ["Ga", 0.3333, 0.5, 0.4414], ["Ga", 0.5, 0.8333, 0.4414], ["Ga", 0.5, 0.3333, 0.4414], ["Ga", 0.6667, 0.6667, 0.4414], ["Ga", 0.8333, 1.0, 0.4414], ["Ga", 0.6667, 0.1667, 0.4414], ["Ga", 0.8333, 0.5, 0.4414], ["Ga", 0.0, 0.8333, 0.4414], ["Ga", 1.0, 0.3333, 0.4414], ["N", 0.0, 0.5, 0.4275], ["N", 0.1667, 0.8333, 0.4275], ["N", 0.0, 0.0, 0.4275], ["N", 0.1667, 0.3333, 0.4275], ["N", 0.3333, 0.6667, 0.4275], ["N", 0.3333, 0.1667, 0.4275], ["N", 0.5, 0.5, 0.4275], ["N", 0.6667, 0.8333, 0.4275], ["N", 0.5, 0.0, 0.4275], ["N", 0.6667, 0.3333, 0.4275], ["N", 0.8333, 0.6667, 0.4275], ["N", 0.8333, 0.1667, 0.4275], ["Ga", 0.0, 0.5, 0.3849], ["Ga", 0.1667, 0.8333, 0.3849], ["Ga", 0.0, 0.0, 0.3849], ["Ga", 0.1667, 0.3333, 0.3849], ["Ga", 0.3333, 0.6667, 0.3849], ["Ga", 0.3333, 0.1667, 0.3849], ["Ga", 0.5, 0.5, 0.3849], ["Ga", 0.6667, 0.8333, 0.3849], ["Ga", 0.5, 0.0, 0.3849], ["Ga", 0.6667, 0.3333, 0.3849], ["Ga", 0.8333, 0.6667, 0.3849], ["Ga", 0.8333, 0.1667, 0.3849], ["N", 0.1667, 0.6667, 0.3709], ["N", 0.3333, 1.0, 0.3709], ["N", 0.1667, 0.1667, 0.3709], ["N", 0.3333, 0.5, 0.3709], ["N", 0.5, 0.8333, 0.3709], ["N", 0.5, 0.3333, 0.3709], ["N", 0.6667, 0.6667, 0.3709], ["N", 0.8333, 1.0, 0.3709], ["N", 0.6667, 0.1667, 0.3709], ["N", 0.8333, 0.5, 0.3709], ["N", 0.0, 0.8333, 0.3709], ["N", 1.0, 0.3333, 0.3709], ["H", 0.3333, 1.0, 0.3487], ["H", 0.1667, 0.1667, 0.3487], ["H", 0.3333, 0.5, 0.3487], ["H", 0.5, 0.8333, 0.3487], ["H", 0.6667, 0.6667, 0.3487], ["H", 0.6667, 0.1667, 0.3487], ["H", 0.8333, 0.5, 0.3487], ["H", 0.0, 0.8333, 0.3487], ["H", 1.0, 0.3333, 0.3487], ["Ga", 0.0045, 0.5026, 0.0008], ["Ga", 0.1658, 0.838, 0.9994], ["Ga", 0.9978, 0.9996, 0.0028], ["Ga", 0.1668, 0.3317, 0.9958], ["Ga", 0.3349, 0.6696, 0.9991], ["Ga", 0.335, 0.1677, 0.0012], ["Ga", 0.5021, 0.4961, 0.0013], ["Ga", 0.663, 0.8333, 0.0028], ["Ga", 0.5002, 0.0068, 0.9978], ["Ga", 0.6791, 0.3334, 0.9974], ["Ga", 0.834, 0.6688, 0.0011], ["Ga", 0.8329, 0.1626, 0.999], ["N", 0.1704, 0.6704, 0.0136], ["N", 0.3329, 0.0008, 0.0141], ["N", 0.1682, 0.1706, 0.0139], ["N", 0.3331, 0.4993, 0.0121], ["N", 0.4967, 0.8375, 0.0136], ["N", 0.5095, 0.3331, 0.0129], ["N", 0.6657, 0.6658, 0.0145], ["N", 0.8296, 0.9989, 0.0152], ["N", 0.6694, 0.1668, 0.0132], ["N", 0.8358, 0.5002, 0.0136], ["N", 0.9996, 0.8338, 0.0152], ["N", 0.0012, 0.332, 0.012], ["Ga", 0.1676, 0.6677, 0.0563], ["Ga", 0.3334, 0.9996, 0.0564], ["Ga", 0.1673, 0.1682, 0.0564], ["Ga", 0.3324, 0.4995, 0.0557], ["Ga", 0.4987, 0.8343, 0.0563], ["Ga", 0.5021, 0.3331, 0.0562], ["Ga", 0.6669, 0.6665, 0.057], ["Ga", 0.8329, 0.0005, 0.0572], ["Ga", 0.6668, 0.1666, 0.0559], ["Ga", 0.8331, 0.4992, 0.0564], ["Ga", 0.0005, 0.8333, 0.0571], ["Ga", 0.0006, 0.3327, 0.0556], ["N", 0.0, 0.5, 0.0705], ["N", 0.1667, 0.8333, 0.0705], ["N", 0.0, 0.0, 0.0705], ["N", 0.1667, 0.3333, 0.0705], ["N", 0.3333, 0.6667, 0.0705], ["N", 0.3333, 0.1667, 0.0705], ["N", 0.5, 0.5, 0.0705], ["N", 0.6667, 0.8333, 0.0705], ["N", 0.5, 0.0, 0.0705], ["N", 0.6667, 0.3333, 0.0705], ["N", 0.8333, 0.6667, 0.0705], ["N", 0.8333, 0.1667, 0.0705], ["Ga", 0.0, 0.5, 0.1131], ["Ga", 0.1667, 0.8333, 0.1131], ["Ga", 0.0, 0.0, 0.1131], ["Ga", 0.1667, 0.3333, 0.1131], ["Ga", 0.3333, 0.6667, 0.1131], ["Ga", 0.3333, 0.1667, 0.1131], ["Ga", 0.5, 0.5, 0.1131], ["Ga", 0.6667, 0.8333, 0.1131], ["Ga", 0.5, 0.0, 0.1131], ["Ga", 0.6667, 0.3333, 0.1131], ["Ga", 0.8333, 0.6667, 0.1131], ["Ga", 0.8333, 0.1667, 0.1131], ["N", 0.1667, 0.6667, 0.1271], ["N", 0.3333, 1.0, 0.1271], ["N", 0.1667, 0.1667, 0.1271], ["N", 0.3333, 0.5, 0.1271], ["N", 0.5, 0.8333, 0.1271], ["N", 0.5, 0.3333, 0.1271], ["N", 0.6667, 0.6667, 0.1271], ["N", 0.8333, 1.0, 0.1271], ["N", 0.6667, 0.1667, 0.1271], ["N", 0.8333, 0.5, 0.1271], ["N", 0.0, 0.8333, 0.1271], ["N", 1.0, 0.3333, 0.1271], ["Ga", 0.1667, 0.6667, 0.1697], ["Ga", 0.3333, 1.0, 0.1697], ["Ga", 0.1667, 0.1667, 0.1697], ["Ga", 0.3333, 0.5, 0.1697], ["Ga", 0.5, 0.8333, 0.1697], ["Ga", 0.5, 0.3333, 0.1697], ["Ga", 0.6667, 0.6667, 0.1697], ["Ga", 0.8333, 1.0, 0.1697], ["Ga", 0.6667, 0.1667, 0.1697], ["Ga", 0.8333, 0.5, 0.1697], ["Ga", 0.0, 0.8333, 0.1697], ["Ga", 1.0, 0.3333, 0.1697], ["N", 0.0, 0.5, 0.1837], ["N", 0.1667, 0.8333, 0.1837], ["N", 0.0, 0.0, 0.1837], ["N", 0.1667, 0.3333, 0.1837], ["N", 0.3333, 0.6667, 0.1837], ["N", 0.3333, 0.1667, 0.1837], ["N", 0.5, 0.5, 0.1837], ["N", 0.6667, 0.8333, 0.1837], ["N", 0.5, 0.0, 0.1837], ["N", 0.6667, 0.3333, 0.1837], ["N", 0.8333, 0.6667, 0.1837], ["N", 0.8333, 0.1667, 0.1837], ["Ga", 0.0, 0.5, 0.2263], ["Ga", 0.1667, 0.8333, 0.2263], ["Ga", 0.0, 0.0, 0.2263], ["Ga", 0.1667, 0.3333, 0.2263], ["Ga", 0.3333, 0.6667, 0.2263], ["Ga", 0.3333, 0.1667, 0.2263], ["Ga", 0.5, 0.5, 0.2263], ["Ga", 0.6667, 0.8333, 0.2263], ["Ga", 0.5, 0.0, 0.2263], ["Ga", 0.6667, 0.3333, 0.2263], ["Ga", 0.8333, 0.6667, 0.2263], ["Ga", 0.8333, 0.1667, 0.2263], ["N", 0.1667, 0.6667, 0.2402], ["N", 0.3333, 1.0, 0.2402], ["N", 0.1667, 0.1667, 0.2402], ["N", 0.3333, 0.5, 0.2402], ["N", 0.5, 0.8333, 0.2402], ["N", 0.5, 0.3333, 0.2402], ["N", 0.6667, 0.6667, 0.2402], ["N", 0.8333, 1.0, 0.2402], ["N", 0.6667, 0.1667, 0.2402], ["N", 0.8333, 0.5, 0.2402], ["N", 0.0, 0.8333, 0.2402], ["N", 1.0, 0.3333, 0.2402], ["H", 0.3333, 1.0, 0.2624], ["H", 0.1667, 0.1667, 0.2624], ["H", 0.3333, 0.5, 0.2624], ["H", 0.5, 0.8333, 0.2624], ["H", 0.6667, 0.6667, 0.2624], ["H", 0.6667, 0.1667, 0.2624], ["H", 0.8333, 0.5, 0.2624], ["H", 0.0, 0.8333, 0.2624], ["H", 1.0, 0.3333, 0.2624], ["O", 0.9419, 0.3897, 0.9084], ["Y", 0.0052, 0.1961, 0.8658], ["Y", 0.3394, 0.8724, 0.931], ["O", 0.0242, 0.016, 0.6521], ["Y", 0.1553, 0.1271, 0.9362], ["O", 0.1346, 0.6766, 0.9096], ["O", 0.5097, 0.4976, 0.9596], ["Y", 0.6684, 0.2783, 0.7377], ["O", 0.3593, 0.6727, 0.6535], ["O", 0.9681, 0.168, 0.6927], ["O", 0.3877, 0.584, 0.907], ["O", 0.6851, 0.7057, 0.7537], ["Ta", 0.9344, 0.386, 0.797], ["N", 0.1477, 0.8341, 0.9581], ["Y", 0.5179, 0.741, 0.8719], ["N", 0.2856, 0.9013, 0.7715], ["O", 0.9631, 0.5695, 0.7941], ["Y", 0.1542, 0.784, 0.8107], ["O", 0.1505, 0.2918, 0.7449], ["O", 0.9957, 0.4984, 0.6523], ["O", 0.5597, 0.3301, 0.7772], ["O", 0.835, 0.1103, 0.9022], ["Y", 0.9878, 0.5625, 0.8701], ["Y", 0.0497, 0.0993, 0.796], ["O", 0.4911, 0.0337, 0.9583], ["N", 0.1974, 0.6556, 0.8435], ["Y", 0.439, 0.141, 0.679], ["Ta", 0.1998, 0.4939, 0.8351], ["O", 0.6336, 0.3264, 0.6533], ["O", 0.5231, 0.8289, 0.7838], ["N", 0.6582, 0.7199, 0.9109], ["Ta", 0.5133, 0.6467, 0.9405], ["O", 0.4788, 0.2968, 0.8353], ["O", 0.8802, 0.1668, 0.7944], ["O", 0.7533, 0.4803, 0.8567], ["O", 0.5233, 0.3175, 0.7103], ["Y", 0.45, 0.8988, 0.745], ["O", 0.3024, 0.9891, 0.8375], ["O", 0.1471, 0.8044, 0.7093], ["O", 0.5299, 0.0658, 0.7125], ["O", 0.1713, 0.8219, 0.6502], ["Ta", 0.0, 0.6725, 0.9417], ["O", 0.9898, 0.9988, 0.842], ["O", 0.1406, 0.4702, 0.7928], ["O", 0.9804, 0.3761, 0.8399], ["O", 0.4051, 0.5626, 0.8376], ["O", 0.9955, 0.8425, 0.7905], ["Y", 0.2323, 0.5101, 0.7441], ["Ta", 0.7068, 0.5955, 0.8877], ["O", 0.4027, 0.5088, 0.7658], ["Y", 0.6821, 0.4977, 0.6821], ["O", 0.819, 0.1422, 0.9582], ["N", 0.7675, 0.8856, 0.8054], ["Ta", 0.6785, 1.0, 0.8002], ["Y", 0.0143, 0.8416, 0.6749], ["O", 0.0203, 0.5278, 0.9601], ["O", 0.5392, 0.4231, 0.8966], ["O", 0.6096, 0.9955, 0.8372], ["Y", 0.8488, 0.6368, 0.7608], ["Y", 0.5078, 0.2441, 0.9325], ["O", 0.9808, 0.009, 0.9638], ["Y", 0.1856, 0.6755, 0.6814], ["Ta", 0.4609, 0.6344, 0.6834], ["N", 0.6999, 0.7029, 0.8551], ["Y", 0.1411, 0.9471, 0.7434], ["O", 0.5973, 0.0894, 0.7748], ["Ta", 0.8529, 0.7957, 0.826], ["Ta", 0.9633, 0.3327, 0.6746], ["O", 0.9963, 0.9439, 0.9086], ["Y", 0.1687, 0.4927, 0.9254], ["Y", 0.6787, 0.0382, 0.6834], ["O", 0.7153, 0.9922, 0.7315], ["O", 0.6391, 0.2001, 0.9017], ["Y", 0.1305, 0.9631, 0.8732], ["O", 0.5178, 0.5404, 0.654], ["N", 0.7286, 0.6005, 0.8042], ["O", 0.0869, 0.4614, 0.7041], ["O", 0.6375, 0.8142, 0.9624], ["O", 0.5125, 0.0098, 0.6528], ["O", 0.2486, 0.138, 0.7754], ["Y", 0.4074, 0.1069, 0.796], ["O", 0.3503, 0.6725, 0.9567], ["O", 0.7085, 0.3207, 0.9553], ["Y", 0.1764, 0.2129, 0.6786], ["O", 0.9987, 0.7599, 0.8481], ["O", 0.9124, 0.8043, 0.7188], ["O", 0.7442, 0.3066, 0.8128], ["O", 0.8244, 0.1844, 0.6482], ["O", 0.1739, 0.4209, 0.8762], ["O", 0.8441, 0.6637, 0.9612], ["Y", 0.4856, 0.052, 0.8687], ["Y", 0.3533, 0.3578, 0.8644], ["N", 0.6493, 0.7812, 0.6926], ["O", 0.88, 0.6325, 0.9044], ["O", 0.8392, 0.6676, 0.653], ["O", 0.8877, 0.3522, 0.7573], ["O", 0.1705, 0.2782, 0.8299], ["O", 0.3664, 0.4639, 0.7046], ["O", 0.7836, 0.5045, 0.7242], ["O", 0.1621, 0.3291, 0.9546], ["O", 0.4698, 0.8819, 0.8929], ["O", 0.3218, 0.1967, 0.6491], ["Ta", 0.7728, 0.8525, 0.7288], ["O", 0.3654, 0.7053, 0.7126], ["Y", 0.5526, 0.652, 0.7948], ["Y", 0.8204, 0.9371, 0.9313], ["Y", 0.3724, 0.3181, 0.7442], ["O", 0.1273, 0.3453, 0.6504], ["O", 0.1874, 0.19, 0.8878], ["O", 0.3378, 0.1863, 0.9613], ["Y", 0.929, 0.1918, 0.7379], ["Ta", 0.6586, 0.4145, 0.8189], ["O", 0.9445, 0.0045, 0.7503], ["Ta", 0.7931, 0.2354, 0.9256], ["O", 0.3369, 0.0486, 0.9035], ["O", 0.8026, 0.2618, 0.7009], ["O", 0.2453, 0.1082, 0.7094]]}, "structure_after_r2scan": {"lattice_angstrom": [[9.567, 5.524, 0.0], [-9.567, 5.524, 0.0], [0.0, 0.0, 45.91]], "sites_fractional": [["Ga", 0.996, 0.4985, 0.611], ["Ga", 0.1687, 0.8331, 0.6124], ["Ga", 0.0017, 0.9984, 0.6126], ["Ga", 0.1582, 0.331, 0.6117], ["Ga", 0.3339, 0.6638, 0.6129], ["Ga", 0.3298, 0.1729, 0.6113], ["Ga", 0.4983, 0.5014, 0.6126], ["Ga", 0.6664, 0.8316, 0.6039], ["Ga", 0.5004, 0.0007, 0.6124], ["Ga", 0.6584, 0.3274, 0.6141], ["Ga", 0.8311, 0.661, 0.6145], ["Ga", 0.8286, 0.168, 0.608], ["N", 0.168, 0.6649, 0.5983], ["N", 0.3331, 0.0028, 0.5983], ["N", 0.1609, 0.167, 0.5968], ["N", 0.33, 0.4971, 0.5984], ["N", 0.4977, 0.8312, 0.5974], ["N", 0.4988, 0.3377, 0.5974], ["N", 0.6678, 0.6652, 0.5974], ["N", 0.834, 0.9999, 0.5974], ["N", 0.6607, 0.1659, 0.5963], ["N", 0.8276, 0.4952, 0.5985], ["N", 0.9978, 0.8286, 0.5984], ["N", 0.9969, 0.3344, 0.5959], ["Ga", 0.1668, 0.6665, 0.5553], ["Ga", 0.3331, 0.0007, 0.5555], ["Ga", 0.1662, 0.167, 0.5548], ["Ga", 0.3329, 0.4993, 0.5554], ["Ga", 0.4977, 0.8333, 0.5542], ["Ga", 0.5003, 0.3339, 0.5553], ["Ga", 0.6673, 0.6641, 0.5543], ["Ga", 0.8357, 0.0015, 0.5539], ["Ga", 0.6649, 0.1674, 0.5545], ["Ga", 0.8319, 0.4988, 0.5557], ["Ga", 0.9995, 0.8321, 0.5557], ["Ga", 0.0007, 0.3346, 0.5541], ["N", 0.0, 0.5, 0.5406], ["N", 0.1667, 0.8333, 0.5406], ["N", 0.0, 0.0, 0.5406], ["N", 0.1667, 0.3333, 0.5406], ["N", 0.3333, 0.6667, 0.5406], ["N", 0.3333, 0.1667, 0.5406], ["N", 0.5, 0.5, 0.5406], ["N", 0.6667, 0.8333, 0.5406], ["N", 0.5, 0.0, 0.5406], ["N", 0.6667, 0.3333, 0.5406], ["N", 0.8333, 0.6667, 0.5406], ["N", 0.8333, 0.1667, 0.5406], ["Ga", 0.0, 0.5, 0.498], ["Ga", 0.1667, 0.8333, 0.498], ["Ga", 0.0, 0.0, 0.498], ["Ga", 0.1667, 0.3333, 0.498], ["Ga", 0.3333, 0.6667, 0.498], ["Ga", 0.3333, 0.1667, 0.498], ["Ga", 0.5, 0.5, 0.498], ["Ga", 0.6667, 0.8333, 0.498], ["Ga", 0.5, 0.0, 0.498], ["Ga", 0.6667, 0.3333, 0.498], ["Ga", 0.8333, 0.6667, 0.498], ["Ga", 0.8333, 0.1667, 0.498], ["N", 0.1667, 0.6667, 0.4841], ["N", 0.3333, 1.0, 0.4841], ["N", 0.1667, 0.1667, 0.4841], ["N", 0.3333, 0.5, 0.4841], ["N", 0.5, 0.8333, 0.4841], ["N", 0.5, 0.3333, 0.4841], ["N", 0.6667, 0.6667, 0.4841], ["N", 0.8333, 1.0, 0.4841], ["N", 0.6667, 0.1667, 0.4841], ["N", 0.8333, 0.5, 0.4841], ["N", 0.0, 0.8333, 0.4841], ["N", 1.0, 0.3333, 0.4841], ["Ga", 0.1667, 0.6667, 0.4414], ["Ga", 0.3333, 1.0, 0.4414], ["Ga", 0.1667, 0.1667, 0.4414], ["Ga", 0.3333, 0.5, 0.4414], ["Ga", 0.5, 0.8333, 0.4414], ["Ga", 0.5, 0.3333, 0.4414], ["Ga", 0.6667, 0.6667, 0.4414], ["Ga", 0.8333, 1.0, 0.4414], ["Ga", 0.6667, 0.1667, 0.4414], ["Ga", 0.8333, 0.5, 0.4414], ["Ga", 0.0, 0.8333, 0.4414], ["Ga", 1.0, 0.3333, 0.4414], ["N", 0.0, 0.5, 0.4275], ["N", 0.1667, 0.8333, 0.4275], ["N", 0.0, 0.0, 0.4275], ["N", 0.1667, 0.3333, 0.4275], ["N", 0.3333, 0.6667, 0.4275], ["N", 0.3333, 0.1667, 0.4275], ["N", 0.5, 0.5, 0.4275], ["N", 0.6667, 0.8333, 0.4275], ["N", 0.5, 0.0, 0.4275], ["N", 0.6667, 0.3333, 0.4275], ["N", 0.8333, 0.6667, 0.4275], ["N", 0.8333, 0.1667, 0.4275], ["Ga", 0.0, 0.5, 0.3849], ["Ga", 0.1667, 0.8333, 0.3849], ["Ga", 0.0, 0.0, 0.3849], ["Ga", 0.1667, 0.3333, 0.3849], ["Ga", 0.3333, 0.6667, 0.3849], ["Ga", 0.3333, 0.1667, 0.3849], ["Ga", 0.5, 0.5, 0.3849], ["Ga", 0.6667, 0.8333, 0.3849], ["Ga", 0.5, 0.0, 0.3849], ["Ga", 0.6667, 0.3333, 0.3849], ["Ga", 0.8333, 0.6667, 0.3849], ["Ga", 0.8333, 0.1667, 0.3849], ["N", 0.1667, 0.6667, 0.3709], ["N", 0.3333, 1.0, 0.3709], ["N", 0.1667, 0.1667, 0.3709], ["N", 0.3333, 0.5, 0.3709], ["N", 0.5, 0.8333, 0.3709], ["N", 0.5, 0.3333, 0.3709], ["N", 0.6667, 0.6667, 0.3709], ["N", 0.8333, 1.0, 0.3709], ["N", 0.6667, 0.1667, 0.3709], ["N", 0.8333, 0.5, 0.3709], ["N", 0.0, 0.8333, 0.3709], ["N", 1.0, 0.3333, 0.3709], ["H", 0.3333, 1.0, 0.3487], ["H", 0.1667, 0.1667, 0.3487], ["H", 0.3333, 0.5, 0.3487], ["H", 0.5, 0.8333, 0.3487], ["H", 0.6667, 0.6667, 0.3487], ["H", 0.6667, 0.1667, 0.3487], ["H", 0.8333, 0.5, 0.3487], ["H", 0.0, 0.8333, 0.3487], ["H", 1.0, 0.3333, 0.3487], ["Ga", 0.0036, 0.5086, 0.9985], ["Ga", 0.1683, 0.8419, 0.9987], ["Ga", 0.9994, 0.0024, 0.002], ["Ga", 0.1672, 0.335, 0.9962], ["Ga", 0.335, 0.6711, 0.9995], ["Ga", 0.3366, 0.1709, 0.0012], ["Ga", 0.5023, 0.4973, 0.0017], ["Ga", 0.6634, 0.8344, 0.0024], ["Ga", 0.501, 0.0073, 0.9976], ["Ga", 0.6793, 0.3334, 0.997], ["Ga", 0.8352, 0.6722, 0.0006], ["Ga", 0.8339, 0.1655, 0.0], ["N", 0.17, 0.6729, 0.0131], ["N", 0.335, 0.0036, 0.0141], ["N", 0.1687, 0.1725, 0.0138], ["N", 0.3347, 0.5019, 0.0129], ["N", 0.4983, 0.8389, 0.0136], ["N", 0.5106, 0.3349, 0.0132], ["N", 0.6668, 0.6679, 0.0145], ["N", 0.8311, 0.9997, 0.0149], ["N", 0.6689, 0.1676, 0.0136], ["N", 0.8354, 0.5032, 0.0128], ["N", 0.0016, 0.8367, 0.0149], ["N", 0.0011, 0.338, 0.012], ["Ga", 0.1671, 0.6678, 0.0559], ["Ga", 0.3336, 0.9998, 0.0562], ["Ga", 0.1672, 0.1683, 0.0562], ["Ga", 0.3324, 0.4998, 0.0559], ["Ga", 0.499, 0.8346, 0.0562], ["Ga", 0.5024, 0.3332, 0.0562], ["Ga", 0.6672, 0.6668, 0.0569], ["Ga", 0.8331, 0.0003, 0.0571], ["Ga", 0.6664, 0.1666, 0.056], ["Ga", 0.8332, 0.4996, 0.0558], ["Ga", 0.0008, 0.8337, 0.0568], ["Ga", 0.0008, 0.3344, 0.0554], ["N", 0.0, 0.5, 0.0705], ["N", 0.1667, 0.8333, 0.0705], ["N", 0.0, 0.0, 0.0705], ["N", 0.1667, 0.3333, 0.0705], ["N", 0.3333, 0.6667, 0.0705], ["N", 0.3333, 0.1667, 0.0705], ["N", 0.5, 0.5, 0.0705], ["N", 0.6667, 0.8333, 0.0705], ["N", 0.5, 0.0, 0.0705], ["N", 0.6667, 0.3333, 0.0705], ["N", 0.8333, 0.6667, 0.0705], ["N", 0.8333, 0.1667, 0.0705], ["Ga", 0.0, 0.5, 0.1131], ["Ga", 0.1667, 0.8333, 0.1131], ["Ga", 0.0, 0.0, 0.1131], ["Ga", 0.1667, 0.3333, 0.1131], ["Ga", 0.3333, 0.6667, 0.1131], ["Ga", 0.3333, 0.1667, 0.1131], ["Ga", 0.5, 0.5, 0.1131], ["Ga", 0.6667, 0.8333, 0.1131], ["Ga", 0.5, 0.0, 0.1131], ["Ga", 0.6667, 0.3333, 0.1131], ["Ga", 0.8333, 0.6667, 0.1131], ["Ga", 0.8333, 0.1667, 0.1131], ["N", 0.1667, 0.6667, 0.1271], ["N", 0.3333, 1.0, 0.1271], ["N", 0.1667, 0.1667, 0.1271], ["N", 0.3333, 0.5, 0.1271], ["N", 0.5, 0.8333, 0.1271], ["N", 0.5, 0.3333, 0.1271], ["N", 0.6667, 0.6667, 0.1271], ["N", 0.8333, 1.0, 0.1271], ["N", 0.6667, 0.1667, 0.1271], ["N", 0.8333, 0.5, 0.1271], ["N", 0.0, 0.8333, 0.1271], ["N", 1.0, 0.3333, 0.1271], ["Ga", 0.1667, 0.6667, 0.1697], ["Ga", 0.3333, 1.0, 0.1697], ["Ga", 0.1667, 0.1667, 0.1697], ["Ga", 0.3333, 0.5, 0.1697], ["Ga", 0.5, 0.8333, 0.1697], ["Ga", 0.5, 0.3333, 0.1697], ["Ga", 0.6667, 0.6667, 0.1697], ["Ga", 0.8333, 1.0, 0.1697], ["Ga", 0.6667, 0.1667, 0.1697], ["Ga", 0.8333, 0.5, 0.1697], ["Ga", 0.0, 0.8333, 0.1697], ["Ga", 1.0, 0.3333, 0.1697], ["N", 0.0, 0.5, 0.1837], ["N", 0.1667, 0.8333, 0.1837], ["N", 0.0, 0.0, 0.1837], ["N", 0.1667, 0.3333, 0.1837], ["N", 0.3333, 0.6667, 0.1837], ["N", 0.3333, 0.1667, 0.1837], ["N", 0.5, 0.5, 0.1837], ["N", 0.6667, 0.8333, 0.1837], ["N", 0.5, 0.0, 0.1837], ["N", 0.6667, 0.3333, 0.1837], ["N", 0.8333, 0.6667, 0.1837], ["N", 0.8333, 0.1667, 0.1837], ["Ga", 0.0, 0.5, 0.2263], ["Ga", 0.1667, 0.8333, 0.2263], ["Ga", 0.0, 0.0, 0.2263], ["Ga", 0.1667, 0.3333, 0.2263], ["Ga", 0.3333, 0.6667, 0.2263], ["Ga", 0.3333, 0.1667, 0.2263], ["Ga", 0.5, 0.5, 0.2263], ["Ga", 0.6667, 0.8333, 0.2263], ["Ga", 0.5, 0.0, 0.2263], ["Ga", 0.6667, 0.3333, 0.2263], ["Ga", 0.8333, 0.6667, 0.2263], ["Ga", 0.8333, 0.1667, 0.2263], ["N", 0.1667, 0.6667, 0.2402], ["N", 0.3333, 1.0, 0.2402], ["N", 0.1667, 0.1667, 0.2402], ["N", 0.3333, 0.5, 0.2402], ["N", 0.5, 0.8333, 0.2402], ["N", 0.5, 0.3333, 0.2402], ["N", 0.6667, 0.6667, 0.2402], ["N", 0.8333, 1.0, 0.2402], ["N", 0.6667, 0.1667, 0.2402], ["N", 0.8333, 0.5, 0.2402], ["N", 0.0, 0.8333, 0.2402], ["N", 1.0, 0.3333, 0.2402], ["H", 0.3333, 1.0, 0.2624], ["H", 0.1667, 0.1667, 0.2624], ["H", 0.3333, 0.5, 0.2624], ["H", 0.5, 0.8333, 0.2624], ["H", 0.6667, 0.6667, 0.2624], ["H", 0.6667, 0.1667, 0.2624], ["H", 0.8333, 0.5, 0.2624], ["H", 0.0, 0.8333, 0.2624], ["H", 1.0, 0.3333, 0.2624], ["O", 0.9372, 0.3669, 0.9079], ["Y", 0.9897, 0.1752, 0.8667], ["Y", 0.3441, 0.8642, 0.9301], ["O", 0.0121, 0.9944, 0.6521], ["Y", 0.1634, 0.0787, 0.9355], ["O", 0.1254, 0.6827, 0.9074], ["O", 0.5067, 0.4934, 0.9605], ["Y", 0.6534, 0.2493, 0.7363], ["O", 0.3538, 0.6646, 0.6537], ["O", 0.9439, 0.142, 0.692], ["O", 0.3711, 0.5801, 0.9088], ["O", 0.6743, 0.7022, 0.7539], ["Ta", 0.9268, 0.3702, 0.7957], ["N", 0.1595, 0.8554, 0.9573], ["Y", 0.4974, 0.712, 0.8726], ["N", 0.274, 0.8795, 0.7714], ["O", 0.9592, 0.5542, 0.7913], ["Y", 0.1407, 0.7598, 0.81], ["O", 0.1732, 0.2875, 0.732], ["O", 0.9952, 0.4873, 0.6519], ["O", 0.5434, 0.3085, 0.7781], ["O", 0.8297, 0.0806, 0.9046], ["Y", 0.9708, 0.5395, 0.87], ["Y", 0.0323, 0.0656, 0.7977], ["O", 0.4931, 0.0258, 0.9578], ["N", 0.1875, 0.6306, 0.8431], ["Y", 0.4082, 0.096, 0.6775], ["Ta", 0.1886, 0.469, 0.835], ["O", 0.6182, 0.3076, 0.653], ["O", 0.5156, 0.8169, 0.7843], ["N", 0.6433, 0.6946, 0.9109], ["Ta", 0.5041, 0.6375, 0.941], ["O", 0.4661, 0.2637, 0.836], ["O", 0.8761, 0.1523, 0.7927], ["O", 0.734, 0.4577, 0.8561], ["O", 0.4869, 0.2663, 0.7103], ["Y", 0.4418, 0.8806, 0.7453], ["O", 0.2861, 0.9645, 0.8376], ["O", 0.1103, 0.7492, 0.7126], ["O", 0.5179, 0.0373, 0.7111], ["O", 0.1749, 0.8203, 0.6523], ["Ta", 0.0031, 0.7044, 0.9382], ["O", 0.9761, 0.9699, 0.8442], ["O", 0.1303, 0.441, 0.7914], ["O", 0.9703, 0.3549, 0.8392], ["O", 0.3924, 0.5327, 0.8376], ["O", 0.9855, 0.8262, 0.7908], ["Y", 0.2281, 0.4981, 0.7434], ["Ta", 0.6872, 0.5641, 0.8868], ["O", 0.3902, 0.4944, 0.7672], ["Y", 0.6384, 0.4652, 0.6829], ["O", 0.8192, 0.1394, 0.9603], ["N", 0.7588, 0.8736, 0.807], ["Ta", 0.6742, 0.9923, 0.7984], ["Y", 0.004, 0.8218, 0.6771], ["O", 0.0176, 0.5504, 0.9583], ["O", 0.5153, 0.397, 0.8959], ["O", 0.6083, 0.0077, 0.8342], ["Y", 0.835, 0.6197, 0.759], ["Y", 0.512, 0.2391, 0.9324], ["O", 0.9857, 0.0107, 0.9626], ["Y", 0.1771, 0.6565, 0.6817], ["Ta", 0.4746, 0.6428, 0.6833], ["N", 0.6865, 0.6834, 0.8554], ["Y", 0.1269, 0.9225, 0.7436], ["O", 0.5815, 0.0757, 0.7737], ["Ta", 0.8359, 0.7722, 0.8267], ["Ta", 0.9551, 0.3195, 0.6739], ["O", 0.9975, 0.8691, 0.9133], ["Y", 0.1557, 0.4883, 0.9275], ["Y", 0.6779, 0.0294, 0.6829], ["O", 0.7177, 0.9929, 0.736], ["O", 0.6344, 0.1795, 0.9024], ["Y", 0.1203, 0.9301, 0.872], ["O", 0.5213, 0.5493, 0.6521], ["N", 0.7148, 0.5808, 0.8034], ["O", 0.0794, 0.4411, 0.7042], ["O", 0.636, 0.8077, 0.9618], ["O", 0.5104, 0.9941, 0.6518], ["O", 0.2373, 0.1211, 0.7738], ["Y", 0.3919, 0.0831, 0.7959], ["O", 0.3474, 0.6758, 0.9576], ["O", 0.7076, 0.3134, 0.9556], ["Y", 0.1553, 0.181, 0.6802], ["O", 0.9829, 0.7305, 0.8475], ["O", 0.8985, 0.7871, 0.7205], ["O", 0.7397, 0.2982, 0.8115], ["O", 0.8178, 0.1774, 0.6473], ["O", 0.1684, 0.3943, 0.8755], ["O", 0.8491, 0.6897, 0.9605], ["Y", 0.4813, 0.0458, 0.8676], ["Y", 0.3272, 0.316, 0.864], ["N", 0.6547, 0.8009, 0.6921], ["O", 0.8495, 0.5873, 0.9052], ["O", 0.8247, 0.6466, 0.6545], ["O", 0.8755, 0.3321, 0.7563], ["O", 0.1543, 0.245, 0.8301], ["O", 0.4465, 0.4933, 0.7065], ["O", 0.7393, 0.4751, 0.7255], ["O", 0.164, 0.3428, 0.9563], ["O", 0.4629, 0.871, 0.8901], ["O", 0.3176, 0.1947, 0.6502], ["Ta", 0.7689, 0.85, 0.7297], ["O", 0.3565, 0.684, 0.7128], ["Y", 0.5426, 0.6407, 0.7956], ["Y", 0.8206, 0.9014, 0.9318], ["Y", 0.38, 0.3145, 0.7459], ["O", 0.1191, 0.3245, 0.6514], ["O", 0.1544, 0.1453, 0.8889], ["O", 0.3449, 0.1899, 0.9615], ["Y", 0.9371, 0.1863, 0.7373], ["Ta", 0.6404, 0.3918, 0.8172], ["O", 0.949, 0.9993, 0.7499], ["Ta", 0.7892, 0.213, 0.926], ["O", 0.3318, 0.0416, 0.9037], ["O", 0.7965, 0.2539, 0.7002], ["O", 0.1981, 0.0302, 0.7017]]}, "definitions": "The barrier for holes is the channel's valence edge less the insulator's, and that for electrons is the insulator's conduction edge less the channel's. By our own rule, the glass's valence edge passes over one filled level for every 20 anions, which in oxides usually puts it 0.2 to 0.7 eV under the highest, and with nitrogen can put it further. Its conduction edge passes over up to as many empty levels that are spread over fewer than ten atoms.", "run_times": ["r²SCAN and HSE06 on the channel's crystal (4 atoms): 11 s on 16 vCPUs (Intel Xeon).", "melt, quench and vibrations of the glass with PET-MAD, 6 runs (98 atoms): 723 to 1,989 s each on 4 vCPUs (AMD EPYC, Intel Xeon).", "r²SCAN relaxation of the glass in the DFT code, 6 runs (98 atoms): 252 to 1,054 s each on 16 vCPUs (AMD EPYC, Intel Xeon).", "levels of the glass in the DFT code, once with HSE06 and twice with dielectric-dependent PBE0, 6 runs (98 atoms): 212 to 348 s each on 16 vCPUs (AMD EPYC, Intel Xeon).", "melt and quench of the insulator on the channel with PET-MAD, 10 runs (285 atoms): 1,386 to 3,590 s each on 16 vCPUs (AMD EPYC).", "r²SCAN relaxation of the stack in the DFT code, 10 runs (375 atoms): 391 to 868 s each on 16 vCPUs (AMD EPYC, Intel Xeon)."]}